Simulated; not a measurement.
{"formula": "CsAu3Se2", "space_group": "P-3m1", "property": "band gap under pressure", "method": {"name": "r²SCAN+rVV10, from cells of slightly less and more volume with the shape and atoms relaxed, at 0 K", "program": "dft", "known_error": "In our tests of r²SCAN on nine mostly stiff crystals without moments, the gap's dE/d ln V was on average 1.0 eV from the measured one and its dE/dP 7 meV per GPa, though a soft crystal's error per GPa can be many times that."}, "notes": ["The slopes leave out spin–orbit coupling, which can change them.", "The remaining notes are on the crystal's structure and ground state.", "The gap in r²SCAN+rVV10 is typically 20 to 30% too narrow, by our tests.", "With spin–orbit coupling a gap in r²SCAN+rVV10 is usually too narrow, so it needn't be nearer the real one than the gap without."], "values": {"gap_slope_with_pressure_meV_per_GPa": -181, "gap_slope_with_log_volume_eV": 3.31, "least_direct_gap_slope_with_log_volume_eV": 4.37, "hydrostatic_bulk_modulus_GPa": 18.3}, "structure": {"cell": {"a": 6.282, "c": 5.144}, "sites": [["Cs", "1a", 0, 0, 0], ["Au", "3f", 0.5, 0, 0.5], ["Se", "2d", "1/3", "2/3", 0.1796]], "relaxed_in": "r²SCAN+rVV10", "starting_structure": "a measured one from the Crystallography Open Database"}, "ground_state": {"method": "r²SCAN+rVV10", "program": "dft", "energy_above_hull_meV_per_atom": 0, "band_gap_eV": 1.96, "band_gap_with_spin_orbit_eV": 1.79, "magnetic_order": "none"}, "notes_on_the_results": {"notes": ["With 2% less and more volume (steps of 0.02 in ln V), and the shape and atoms relaxed, the pressure changes by +0.39 and −0.34 GPa, which is a bulk modulus of 18.3 GPa. Each 1% of volume changes a by 0.19% and c by 0.62%.", "The r²SCAN+rVV10 gap changes by −67 meV when squeezed and by +65 meV when stretched, so dE/d ln V is 3.31 eV and dE/dP is −180.6 meV per GPa.", "The least direct gap changes by −89 meV when squeezed and by +86 meV when stretched, so its dE/d ln V is 4.37 eV and its dE/dP is −238.3 meV per GPa."]}, "run_times": {"this_property": ["r²SCAN+rVV10 relaxation in a fixed cell, 5 runs (6 atoms, 243 k-points): from 7 s (3 steps) to 9 s (1 step) on 16 vCPUs (AMD EPYC), summing to 42 s.", "r²SCAN+rVV10 single point with band energies, 3 runs (6 atoms, 80 k-points): from 9 s (bands at 52 k-points) to 11 s (bands at 51 k-points) on 4 vCPUs (AMD EPYC), summing to 30 s.", "Together these used 13 vCPU-minutes."]}}